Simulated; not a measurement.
{"series": "Cr on Al's site in different crystals, at a charge of +1, as a scatterer of heat", "what_changes": "the host, in order of its own conductivity", "about": "These values are gathered from the members' own records, and the series may have further members that aren't given here. A pair of members is compared in the methods that have both. The methods disagree on it if two put it in opposite orders, each by more than any stated margin, and it's otherwise too close to tell if one is within that margin. Signs are counted likewise. A percentage is null where the mean size is within the margin. Agreement between methods doesn't show that they're right.", "quantities": [{"quantity": "the thermal resistivity that 1e20 defects per cm³ add at 300 K, in m K/kW", "methods_and_checks": ["Each value is from VASP's force constants in that method, our T-matrix for one defect, and phono3py's Boltzmann equation, with our own sum over the three lowest branches. HSE06 and PBEsol take part of their force constants from r²SCAN, so the three aren't independent. Scattering by free carriers is left out, and for dopants that give them the measured added resistivity is typically four times r²SCAN's. For other impurities r²SCAN's is typically off by a factor of 1.6, either way. Both missed our pass mark of 1.5. Defects nearly always lower the conductivity, so the tally of signs says little here."], "members": [{"member": "AlP", "r²SCAN": 5.25, "HSE06": 5.91, "PBEsol": 5.32}, {"member": "AlN", "r²SCAN": 1.93, "HSE06": 1.83, "PBEsol": 2.19}], "agreement": {"all methods": {"on_each_member's_sign": {"agree": 2, "disagree": 0}, "on_each_pair's_order": {"agree": 1, "disagree": 0}}, "HSE06 against r²SCAN": {"on_each_member's_sign": {"agree": 2, "disagree": 0}, "on_each_pair's_order": {"agree": 1, "disagree": 0}, "mean_difference": 0.28, "mean_absolute_difference_as_percent_of_the_mean_size": 10.6, "mean_absolute_difference_in_changes_between_members_as_percent_of_their_mean_size": 22.9}, "PBEsol against r²SCAN": {"on_each_member's_sign": {"agree": 2, "disagree": 0}, "on_each_pair's_order": {"agree": 1, "disagree": 0}, "mean_difference": 0.165, "mean_absolute_difference_as_percent_of_the_mean_size": 4.6, "mean_absolute_difference_in_changes_between_members_as_percent_of_their_mean_size": 5.7}}}, {"quantity": "the fall in the conductivity, as a mean over directions, at 300 K with 1e20 defects per cm³, in per cent", "methods_and_checks": ["Each value is from VASP's force constants in that method, our T-matrix for one defect, and phono3py's Boltzmann equation, with our own sum over the three lowest branches. HSE06 and PBEsol take part of their force constants from r²SCAN, so the three aren't independent. Scattering by free carriers is left out, and for dopants that give them the measured added resistivity is typically four times r²SCAN's. For other impurities r²SCAN's is typically off by a factor of 1.6, either way. Both missed our pass mark of 1.5. Defects nearly always lower the conductivity, so the tally of signs says little here."], "members": [{"member": "AlP", "r²SCAN": 36.1, "HSE06": 38.7, "PBEsol": 31.0}, {"member": "AlN", "r²SCAN": 39.6, "HSE06": 38.0, "PBEsol": 40.3}], "agreement": {"margin": 1.0, "all methods": {"on_each_member's_sign": {"agree": 2, "disagree": 0}, "on_each_pair's_order": {"agree": 0, "disagree": 0, "too_close_to_tell": 1}}, "HSE06 against r²SCAN": {"on_each_member's_sign": {"agree": 2, "disagree": 0}, "on_each_pair's_order": {"agree": 0, "disagree": 0, "too_close_to_tell": 1}, "mean_difference": 0.5, "mean_absolute_difference_as_percent_of_the_mean_size": 5.5, "mean_absolute_difference_in_changes_between_members_as_percent_of_their_mean_size": 120.0}, "PBEsol against r²SCAN": {"on_each_member's_sign": {"agree": 2, "disagree": 0}, "on_each_pair's_order": {"agree": 1, "disagree": 0}, "mean_difference": -2.2, "mean_absolute_difference_as_percent_of_the_mean_size": 7.7, "mean_absolute_difference_in_changes_between_members_as_percent_of_their_mean_size": 165.7}}}, {"quantity": "the guest's mean stiffness against being moved alone, as a change in per cent from that of the atom that it replaces", "methods_and_checks": ["Each value is from VASP's force constants in that method, our T-matrix for one defect, and phono3py's Boltzmann equation, with our own sum over the three lowest branches. HSE06 and PBEsol take part of their force constants from r²SCAN, so the three aren't independent. Scattering by free carriers is left out, and for dopants that give them the measured added resistivity is typically four times r²SCAN's. For other impurities r²SCAN's is typically off by a factor of 1.6, either way. Both missed our pass mark of 1.5."], "members": [{"member": "AlP", "r²SCAN": 16.0, "HSE06": 7.0, "PBEsol": 26.0}, {"member": "AlN", "r²SCAN": 12.0, "HSE06": 17.0, "PBEsol": 12.0}], "agreement": {"margin": 2.0, "all methods": {"on_each_member's_sign": {"agree": 2, "disagree": 0}, "on_each_pair's_order": {"agree": 0, "disagree": 1}}, "HSE06 against r²SCAN": {"on_each_member's_sign": {"agree": 2, "disagree": 0}, "on_each_pair's_order": {"agree": 0, "disagree": 1}, "mean_difference": -2.0, "mean_absolute_difference_as_percent_of_the_mean_size": 50.0, "mean_absolute_difference_in_changes_between_members_as_percent_of_their_mean_size": 350.0}, "PBEsol against r²SCAN": {"on_each_member's_sign": {"agree": 2, "disagree": 0}, "on_each_pair's_order": {"agree": 1, "disagree": 0}, "mean_difference": 5.0, "mean_absolute_difference_as_percent_of_the_mean_size": 35.7, "mean_absolute_difference_in_changes_between_members_as_percent_of_their_mean_size": 250.0}}}]}